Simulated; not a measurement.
{"formula": "Ti2CuZn3", "space_group": "Fmmm", "property": "Bader charges", "method": {"name": "r²SCAN, with Bader's analysis of the density", "program": "our DFT code", "known_error": "In our tests on over 100 crystals, our DFT code's and VASP's mean charges of an element differed by 0.01 e in the median, and by about 0.3 e at most, in perchlorates, where our DFT code's match a calculation with all the electrons."}, "notes": ["Sites are numbered by element in the order of the structure's list, and are given only where an element's atoms differ by 0.05 e or more.", "A Bader charge is not an oxidation state: in a salt it's usually smaller, and in an alloy it also counts how the atoms share the space.", "Our own script averages the atoms' charges, and gives any maximum of the density on a bond between two like atoms of a non-metal or metalloid to those atoms.", "Electrons between the atoms, as in an electride, count as an atom's unless the density has a maximum there.", "The remaining notes are on the crystal's structure and ground state.", "r²SCAN can give a metal moments that are too large, or that the real one lacks, and can choose the wrong order."], "caution": "The crystal's structure or ground state is in some doubt; see the notes after the results.", "structure": {"cell": {"a": 5.666, "b": 8.436, "c": 14.601}, "sites": [["Ti", "8f", 0.25, 0.25, 0.25], ["Ti", "8g", 0.2454, 0, 0], ["Cu", "8i", 0, 0, 0.1666], ["Zn", "8i", 0, 0, 0.3321], ["Zn", "16m", 0, 0.2488, 0.084]], "relaxed_in": "r²SCAN", "starting_structure": "a calculated one from the Alexandria database"}, "values": {"mean_charges_e": {"Ti": 1.24, "Cu": -0.75, "Zn": -0.57}, "charges_of_unlike_sites_e": {"Zn1": -0.54, "Zn2": -0.59}, "mean_basin_volumes_Å3": {"Ti": 11.4, "Cu": 16.0, "Zn": 16.1}}, "ground_state": {"method": "r²SCAN", "program": "our DFT code", "energy_above_hull_meV_per_atom": 54, "magnetic_order": "ferromagnetic", "kind_of_order_is_decided_in_this_method": false}, "notes_on_the_results": {"notes": ["The remaining notes are on the crystal's structure and ground state.", "The magnetic order is undecided, since the lowest states are too close to rank with confidence."]}, "run_times": {"this_property": ["Our DFT code, r²SCAN single point with Bader charges (12 atoms, 600 k-points, spin-polarised): 74 s on 16 vCPUs (Intel Xeon)."]}}